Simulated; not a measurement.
{"formula": "CaLa3Ge2", "space_group": "Pmc2_1", "property": "Bader charges", "method": {"name": "r²SCAN, with Bader's analysis of the density", "program": "our DFT code", "known_error": "In our tests on over 100 crystals, our DFT code's and VASP's mean charges of an element differed by 0.01 e in the median, and by about 0.3 e at most, in perchlorates, where our DFT code's match a calculation with all the electrons."}, "notes": ["Sites are numbered by element in the order of the structure's list, and are given only where an element's atoms differ by 0.05 e or more.", "A Bader charge is not an oxidation state: in a salt it's usually smaller, and in an alloy it also counts how the atoms share the space.", "Our own script averages the atoms' charges, and gives any maximum of the density on a bond between two like atoms of a non-metal or metalloid to those atoms.", "Electrons between the atoms, as in an electride, count as an atom's unless the density has a maximum there.", "The remaining notes are on the crystal's structure and ground state.", "r²SCAN can give a metal moments that are too large, or that the real one lacks, and can choose the wrong order."], "caution": "The crystal's structure or ground state is in some doubt; see the notes after the results.", "values": {"mean_charges_e": {"Ca": 1.29, "La": 0.95, "Ge": -2.08}, "charges_of_unlike_sites_e": {"La1": 0.83, "La2": 0.94, "La3": 1.08, "Ge1": -2.05, "Ge2": -2.11}, "mean_basin_volumes_Å3": {"Ca": 16.6, "La": 28.5, "Ge": 39.0}}, "structure": {"cell": {"a": 4.739, "b": 9.801, "c": 7.762}, "sites": [["Ca", "2a", 0, 0.0762, 0], ["La", "2a", 0, 0.3148, 0.3894], ["La", "2b", 0.5, 0.1765, 0.6748], ["La", "2b", 0.5, 0.4255, 0.0825], ["Ge", "2a", 0, 0.3686, 0.8067], ["Ge", "2b", 0.5, 0.1267, 0.2672]], "relaxed_in": "r²SCAN", "starting_structure": "a calculated one from the Alexandria database"}, "ground_state": {"method": "r²SCAN", "program": "our DFT code", "energy_above_hull_meV_per_atom": 78, "magnetic_order": "ferromagnetic", "kind_of_order_is_decided_in_this_method": false}, "notes_on_the_results": {"notes": ["The remaining notes are on the crystal's structure and ground state.", "The magnetic order is undecided, since the lowest states are too close to rank with confidence."]}, "run_times": {"this_property": ["Our DFT code, r²SCAN single point with Bader charges (12 atoms, 240 k-points, spin-polarised): 5.1 min on 16 vCPUs (Intel Xeon)."]}}